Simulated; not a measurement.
{"material": "amorphous SiO₂/largely crystalline HfO₂ with an oxide layer of 50% La and 50% Na, at 10.9×10¹⁴ cations/cm²", "family": "thinner and thicker dipole layers between amorphous silica and largely crystalline hafnia", "design": {"dopant": "Na", "codopant": "La", "share": 50, "cations": 12}, "added_cations_1e14_per_cm2": {"La": 5.44, "Na": 5.44}, "method": "Learned potentials made this structure. NEP89 quenched the two films, and PET-MAD relaxed them, and then, with every mass set to 25 u, melted the middle of the stack at 5000 K, held it at 3200 K for 4.5 ps, cooled it to 1400 K in 9 ps and then to 100 K, and relaxed it. r²SCAN at 500 eV (PAW, Γ point, dipole correction) then relaxed it for up to 12 steps, towards 0.12 eV/Å. Atoms tagged 0 stayed where the potentials put them, and those tagged 2 moved as one body. The undoped stacks' and crystalline oxides' values were calculated beforehand in the DFT code, with the same PAW files. A threshold shift is the vacuum step of a blank, which is the same stack with a layer of HfO₂, less this stack's. The blank's layer has as many cations as this one. What HSE06 adds to the blank is taken from a blank with eight. No cell was tested for whether bonds still join the silica to the hafnia.", "check_against_measurements": "At this dose the method failed its check. With La, Al and Y, mean shifts from the blank were 0.37 V off, where predicting no shift gives 0.29, though the three came out in the measured order. From the stack with no layer, which wasn't the check's zero, they were 0.20 V off. The measured values were interpolated or scaled from other doses, and the other elements and quantities are unchecked at this one. Measured with La alone, in other stacks: −55 mV for each 10¹⁴/cm² (Suarez-Segovia et al., IEEE Electron Device Letters), and −0.35 V from a cap of unknown dose (Sato et al., VLSI Symposium 2008). No measured shift was compared for Na.", "limits": "There is no silicon channel, gate metal or fixed charge, and the layer was put at the interface by hand. The potentials have no explicit long-range electrostatics. PET-MAD's energies favour large dipoles more than r²SCAN's do, so it probably exaggerates differences between layers. The slab's free faces can set its gap. The melt's height is fixed by an assumed volume for each oxide, which the added thickness mostly repeats.", "note": "This is one small glass. Its step scatters from glass to glass by 0.6 to 1.2 V, depending on the layer, so only the mean of many is a prediction. A state's shares are as the DFT code divides it among the atoms, and another division would give other shares.", "zero_of_the_shifts": "The blank only adds HfO₂ to HfO₂, which should shift nothing, yet its vacuum step lies 0.41 ± 0.05 V from that of the stack with no layer, for an unknown cause. So the zero of these shifts is unsure by about that much, and those from the blank were mostly more negative than the measured ones.", "threshold_shift_of_all_cells_V": {"mean": -1.613, "standard_error": 0.081, "cells": 126, "mean_from_the_stack_with_no_layer": -1.198}, "r2SCAN": {"vacuum_step_hafnia_less_silica_eV": 1.82, "slab_gap_eV": 2.464, "highest_filled_state_shares": {"Si": 0.0, "O": 0.95, "Hf": 0.04, "La": 0.02, "Na": 0.0}, "lowest_empty_state_shares": {"Si": 0.21, "O": 0.69, "Hf": 0.0, "La": 0.0, "Na": 0.1}, "threshold_shift_V": -4.402, "largest_force_left_eV_per_angstrom": 0.051, "dopants": {"La": {"effective_coordination_number": 5.41, "oxygen_bond_angstrom": 2.421, "share_of_its_oxygens_on_Si": 0.42, "share_of_its_oxygens_on_Hf": 0.58}, "Na": {"effective_coordination_number": 3.97, "oxygen_bond_angstrom": 2.357, "share_of_its_oxygens_on_Si": 0.95, "share_of_its_oxygens_on_Hf": 0.05}}, "Si_O_Si_bridges": 42, "oxygens_on_one_Si": 12, "O_O_bonds": 0}, "structure_from_the_learned_potentials": {"cell_angstrom": [10.5, 10.5, 30.0], "elements": "Si O O O O O Si O O O O O Si Si O Si O O O Si O O O Si O Si Si Si O O Si Si O Si Si Si O O O Si Si O Si O O Si O O O O O Si O Si O O O O Si O Si O Si O O O O O O O O O O O O O O O Hf Hf O O O O O Hf Hf Hf Hf O O O O O O O Hf O Hf Hf O Hf O Hf Hf O O O O O Hf O O O O O O Hf O O O Hf O O Hf Hf O Hf O O Hf O Hf Hf O Hf O O O O O O Hf Hf La La Na O O O O O La O La O Na Na O La Na Na O O O O La Na", "tags": "110111110011111110000100100001110110001000001000001010101010001011100111111222121221212111212211212222212221112112122112121111122212212211122211111111111111111111111111", "positions_angstrom": [[0.062, 0.885, 11.552], [2.485, 5.392, 13.411], [5.498, 1.942, 7.825], [4.681, 4.795, 11.936], [10.092, 9.885, 11.466], [3.591, 7.817, 10.045], [2.556, 6.662, 9.511], [7.022, 3.957, 15.911], [8.62, 5.064, 6.726], [3.021, 6.167, 8.032], [3.964, 0.764, 12.476], [9.627, 10.244, 14.775], [5.132, 8.054, 10.535], [9.51, 8.752, 15.628], [2.804, 3.127, 11.945], [6.725, 2.748, 14.92], [5.5, 1.915, 15.606], [2.45, 4.68, 5.823], [6.457, 4.384, 8.055], [3.416, 8.642, 6.287], [3.221, 0.674, 7.465], [8.134, 5.832, 9.329], [1.993, 8.897, 7.083], [6.089, 3.212, 7.003], [7.977, 1.818, 14.461], [8.752, 9.887, 7.348], [2.376, 6.126, 6.517], [6.188, 8.374, 7.838], [5.011, 3.895, 6.0], [3.92, 1.702, 9.97], [3.046, 4.803, 12.071], [3.08, 1.623, 11.415], [9.232, 0.253, 6.048], [7.508, 6.227, 10.819], [9.529, 1.344, 14.462], [0.744, 7.982, 7.609], [3.233, 3.182, 7.818], [9.786, 8.64, 7.52], [1.157, 7.516, 9.167], [7.53, 5.58, 7.842], [8.826, 3.444, 6.627], [0.48, 1.343, 7.666], [0.002, 1.269, 6.106], [3.533, 9.895, 5.256], [2.473, 5.509, 10.638], [3.462, 3.5, 6.219], [7.404, 2.807, 6.155], [4.726, 8.61, 7.22], [8.807, 0.345, 8.667], [3.287, 2.171, 5.312], [6.069, 3.381, 13.519], [3.953, 1.818, 8.367], [1.696, 0.845, 11.225], [2.821, 0.724, 5.859], [8.269, 7.398, 11.526], [9.991, 2.781, 5.699], [7.241, 4.821, 11.64], [9.069, 2.975, 8.169], [6.066, 4.883, 12.85], [6.768, 6.92, 7.42], [9.789, 1.638, 8.726], [0.836, 6.633, 6.679], [4.103, 9.632, 13.067], [7.237, 9.408, 7.174], [5.142, 8.967, 11.856], [10.094, 1.85, 10.281], [10.179, 1.606, 12.955], [3.229, 7.18, 5.606], [1.272, 0.677, 5.345], [6.249, 6.134, 13.767], [8.634, 5.496, 17.393], [6.044, 8.84, 9.39], [1.246, 0.119, 18.929], [9.014, 5.336, 21.02], [9.051, 3.488, 19.068], [10.123, 5.381, 24.695], [2.066, 5.387, 24.734], [7.634, 3.639, 22.926], [2.511, 1.874, 19.302], [0.918, 0.132, 24.314], [4.56, 5.826, 16.093], [10.16, 3.631, 22.737], [2.067, 8.881, 24.734], [6.281, 8.79, 20.248], [4.867, 5.393, 24.676], [10.377, 0.108, 20.633], [3.498, 8.886, 23.199], [10.408, 3.606, 20.64], [2.314, 5.486, 19.247], [3.82, 0.076, 19.132], [4.869, 1.892, 24.677], [1.062, 8.924, 20.828], [10.16, 7.133, 22.738], [4.909, 7.138, 22.717], [3.714, 3.709, 19.12], [6.279, 1.859, 20.964], [8.751, 5.389, 23.222], [6.444, 3.53, 18.961], [8.75, 1.889, 23.221], [0.918, 7.134, 24.316], [7.636, 7.141, 22.926], [6.159, 0.141, 24.309], [4.868, 8.89, 24.673], [2.506, 8.817, 19.348], [0.919, 3.633, 24.316], [2.38, 0.133, 22.916], [4.908, 3.636, 22.721], [9.34, 9.188, 17.169], [8.662, 7.278, 19.304], [3.747, 5.375, 21.022], [6.16, 3.64, 24.309], [8.999, 1.926, 21.138], [3.811, 8.863, 21.034], [7.308, 5.391, 24.739], [1.029, 1.854, 20.799], [2.382, 3.636, 22.919], [10.123, 8.889, 24.693], [7.826, 9.098, 18.765], [6.322, 5.321, 20.911], [2.07, 1.882, 24.734], [2.834, 1.726, 17.225], [6.16, 7.141, 24.306], [6.156, 6.35, 18.642], [1.937, 5.331, 17.156], [5.183, 6.996, 20.439], [7.777, 5.344, 19.289], [3.755, 1.895, 21.002], [3.499, 1.886, 23.202], [7.31, 1.892, 24.744], [7.632, 0.142, 22.927], [5.121, 3.664, 20.656], [7.308, 8.892, 24.74], [3.498, 5.388, 23.201], [5.196, 0.048, 20.584], [2.379, 7.136, 22.914], [8.75, 8.892, 23.22], [9.057, 8.986, 21.097], [8.968, 0.318, 19.145], [3.651, 7.097, 19.092], [4.907, 0.139, 22.72], [10.128, 1.883, 24.69], [10.158, 0.129, 22.735], [10.257, 7.236, 20.594], [7.688, 1.922, 19.551], [1.142, 0.058, 16.644], [4.734, 3.846, 17.067], [3.908, 2.45, 14.063], [5.914, 6.653, 10.544], [4.928, 9.608, 14.431], [1.173, 3.559, 18.953], [1.116, 7.222, 19.014], [6.446, 0.444, 18.804], [2.639, 6.961, 15.558], [0.533, 8.213, 15.413], [4.948, 10.294, 16.847], [6.617, 8.764, 17.212], [1.67, 8.994, 11.14], [5.896, 3.552, 10.26], [8.423, 7.868, 14.875], [6.85, 6.524, 16.176], [6.808, 8.291, 13.403], [9.899, 8.055, 12.986], [2.716, 8.889, 13.08], [0.976, 5.393, 20.752], [2.833, 9.013, 17.129], [10.393, 2.099, 15.596], [10.357, 4.155, 17.028], [8.276, 9.322, 10.436]]}, "structure_after_r2SCAN": {"cell_angstrom": [10.5, 10.5, 30.0], "elements": "Si O O O O O Si O O O O O Si Si O Si O O O Si O O O Si O Si Si Si O O Si Si O Si Si Si O O O Si Si O Si O O Si O O O O O Si O Si O O O O Si O Si O Si O O O O O O O O O O O O O O O Hf Hf O O O O O Hf Hf Hf Hf O O O O O O O Hf O Hf Hf O Hf O Hf Hf O O O O O Hf O O O O O O Hf O O O Hf O O Hf Hf O Hf O O Hf O Hf Hf O Hf O O O O O O Hf Hf La La Na O O O O O La O La O Na Na O La Na Na O O O O La Na", "tags": "110111110011111110000100100001110110001000001000001010101010001011100111111222121221212111212211212222212221112112122112121111122212212211122211111111111111111111111111", "positions_angstrom": [[0.172, 0.869, 11.463], [2.552, 5.399, 13.332], [5.498, 1.942, 7.825], [4.715, 4.788, 11.772], [10.172, 9.883, 11.327], [3.62, 7.818, 10.013], [2.567, 6.667, 9.508], [7.221, 3.993, 15.56], [8.62, 5.064, 6.726], [3.021, 6.167, 8.032], [4.017, 0.796, 12.47], [9.694, 10.231, 14.574], [5.168, 8.058, 10.489], [9.72, 8.71, 15.339], [2.802, 3.13, 11.881], [6.845, 2.744, 14.655], [5.669, 1.932, 15.423], [2.45, 4.68, 5.823], [6.457, 4.384, 8.055], [3.416, 8.642, 6.287], [3.221, 0.674, 7.465], [8.219, 5.861, 9.261], [1.993, 8.897, 7.083], [6.089, 3.212, 7.003], [8.095, 1.805, 14.182], [8.752, 9.887, 7.348], [2.376, 6.126, 6.517], [6.188, 8.374, 7.838], [5.011, 3.895, 6.0], [4.0, 1.7, 9.961], [3.096, 4.782, 12.006], [3.14, 1.638, 11.405], [9.232, 0.253, 6.048], [7.547, 6.247, 10.732], [9.637, 1.323, 14.31], [0.744, 7.982, 7.609], [3.233, 3.182, 7.818], [9.786, 8.64, 7.52], [1.169, 7.523, 9.159], [7.53, 5.58, 7.842], [8.826, 3.444, 6.627], [0.48, 1.343, 7.666], [0.002, 1.269, 6.106], [3.533, 9.895, 5.256], [2.456, 5.508, 10.604], [3.462, 3.5, 6.219], [7.404, 2.807, 6.155], [4.726, 8.61, 7.22], [8.807, 0.345, 8.667], [3.287, 2.171, 5.312], [6.152, 3.338, 13.256], [3.953, 1.818, 8.367], [1.791, 0.834, 11.092], [2.821, 0.724, 5.859], [8.298, 7.439, 11.41], [9.991, 2.781, 5.699], [7.295, 4.804, 11.463], [9.069, 2.975, 8.169], [6.116, 4.871, 12.676], [6.768, 6.92, 7.42], [9.789, 1.638, 8.726], [0.836, 6.633, 6.679], [4.204, 9.651, 12.976], [7.237, 9.408, 7.174], [5.243, 9.015, 11.765], [10.136, 1.874, 10.253], [10.37, 1.612, 12.853], [3.229, 7.18, 5.606], [1.272, 0.677, 5.345], [6.34, 6.169, 13.502], [8.958, 5.417, 17.094], [6.05, 8.889, 9.359], [1.543, 0.046, 18.684], [9.311, 5.253, 20.71], [9.348, 3.422, 18.776], [10.427, 5.31, 24.386], [2.37, 5.316, 24.425], [7.938, 3.568, 22.617], [2.795, 1.808, 19.024], [1.222, 0.06, 24.006], [4.849, 5.93, 15.788], [10.464, 3.559, 22.429], [2.371, 8.809, 24.425], [6.548, 8.691, 19.944], [5.172, 5.322, 24.367], [10.67, 0.044, 20.34], [3.802, 8.814, 22.891], [10.703, 3.539, 20.359], [2.619, 5.408, 19.021], [4.108, 0.033, 18.832], [5.173, 1.821, 24.369], [1.337, 8.84, 20.54], [10.464, 7.062, 22.429], [5.213, 7.066, 22.408], [4.004, 3.609, 18.848], [6.596, 1.789, 20.685], [9.055, 5.317, 22.913], [6.743, 3.432, 18.663], [9.054, 1.818, 22.913], [1.222, 7.062, 24.008], [7.94, 7.069, 22.618], [6.463, 0.07, 24.001], [5.172, 8.819, 24.365], [2.784, 8.738, 19.083], [1.224, 3.561, 24.008], [2.684, 0.062, 22.607], [5.212, 3.565, 22.412], [9.586, 9.03, 16.906], [8.903, 7.185, 19.024], [4.045, 5.301, 20.707], [6.464, 3.568, 24.0], [9.315, 1.846, 20.827], [4.1, 8.808, 20.728], [7.612, 5.319, 24.43], [1.349, 1.788, 20.509], [2.686, 3.565, 22.61], [10.427, 8.818, 24.385], [8.127, 9.044, 18.514], [6.626, 5.253, 20.604], [2.374, 1.811, 24.425], [2.989, 1.646, 16.844], [6.464, 7.069, 23.997], [6.399, 6.154, 18.283], [2.323, 5.222, 16.894], [5.479, 6.91, 20.14], [8.082, 5.242, 18.984], [4.067, 1.808, 20.692], [3.804, 1.814, 22.893], [7.615, 1.821, 24.435], [7.936, 0.071, 22.619], [5.439, 3.575, 20.362], [7.612, 8.821, 24.431], [3.802, 5.317, 22.893], [5.486, -0.017, 20.302], [2.684, 7.064, 22.606], [9.054, 8.82, 22.912], [9.324, 8.943, 20.743], [9.296, 0.276, 18.801], [3.94, 7.028, 18.798], [5.211, 0.068, 22.412], [10.432, 1.811, 24.382], [10.462, 0.058, 22.426], [10.53, 7.156, 20.291], [7.994, 1.848, 19.263], [1.318, -0.035, 16.436], [5.024, 4.001, 16.842], [3.607, 2.145, 14.491], [5.955, 6.667, 10.419], [5.066, 9.609, 14.303], [1.479, 3.504, 18.695], [1.399, 7.132, 18.726], [6.755, 0.354, 18.556], [2.88, 6.97, 15.411], [0.746, 8.244, 15.057], [5.22, 10.268, 16.671], [6.881, 8.705, 16.964], [1.742, 9.016, 11.065], [6.035, 3.264, 10.378], [8.652, 7.824, 14.561], [7.163, 6.511, 15.937], [6.902, 8.32, 13.315], [10.074, 7.857, 12.755], [2.831, 8.896, 12.945], [1.267, 5.33, 20.49], [3.064, 8.964, 16.882], [10.512, 2.047, 15.444], [10.689, 4.078, 16.773], [8.184, 9.463, 10.584]]}, "run_times": ["melt and quench of 2 cells with the learned potential PET-MAD, 64 runs (168 atoms): 3,001 to 10,819 s each on 4 vCPUs (AMD EPYC, Intel Xeon).", "r²SCAN relaxation, 126 runs (168 atoms): 140 to 1,086 s each on 16 vCPUs (AMD EPYC, Intel Xeon).", "HSE06 single point, 4 runs (168 atoms): 629 to 934 s each on 16 vCPUs (AMD EPYC, Intel Xeon)."]}